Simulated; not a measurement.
{"formula": "C32H22O2", "space_group": "P-1", "property": "relaxed structure and formation energy", "method": {"name": "r²SCAN+rVV10", "program": "dft", "known_error": "On molecular and organic crystals with hydrogen in our tests, none with a Hubbard U, it put 14 formation energies 0.1 eV per atom below their measured enthalpies, and made volumes 5% too small, on average. Its competing phases and elements may have used any of our builds. Put on one zero, their energies agreed within 0.13 meV per atom in nine of ten, but about one magnetic run in fifty ended in another state."}, "notes": ["The hull is built from a list of measured and predicted phases of these elements, in the same method. Most of those were relaxed by a learned potential and then loosely by DFT, which in a few left the potential's cell as it was.", "The formation energy leaves out zero-point energy, which matters with so much hydrogen.", "The cohesive energy is relative to free atoms, and not to free molecules.", "An organic compound can lie far above the hull and still keep, since its bonds change only over high barriers.", "The groups are judged by their atoms' distances, and leave out bonds to metals.", "A label such as C1 counts that element's sites, in the structure's order.", "The formation energy is relative to graphite, H₂ molecules and O₂ molecules.", "Our list of phases has no other structure of this formula, so none was compared."], "caution": "Some of these results are doubtful; see the notes after them.", "values": {"formation_energy_eV_per_atom": -0.016, "energy_above_hull_meV_per_atom": 201, "cohesive_energy_eV_per_atom": 5.44, "band_gap_eV": 1.39, "gap_is_direct": false, "least_direct_gap_eV": 1.42, "density_g_per_cm3": 1.44, "volume_Å3_per_atom": 9.03, "magnetic_order": "none", "covalent_groups_of_non_metals_per_formula_unit": {"C32H22O2": 1}, "dimensions_of_bonding": 0, "is_polar": false, "nearest_neighbours_Å": {"C–H": 1.08, "C–O": 1.22, "C–C": 1.35}, "neighbours": {"C1, C3, C4, C14 and C16": "3 C at 1.39 to 1.46 Å", "C2, C5, C6, C7, C8, C9, C10, C11, C12 and C13": "1 H at 1.08 to 1.09 Å and 2 C at 1.35 to 1.46 Å (C–C–C 120 to 126°)", "C15": "1 H at 1.11 Å, 1 O at 1.22 Å and 1 C at 1.46 Å (O–C–C 126°)", "H1, H2, H3, H4, H5, H6, H7, H8, H9, H10 and H11": "1 C at 1.08 to 1.11 Å", "O": "1 C at 1.22 Å"}, "lowest_mixture_of_other_formulas": [{"formula": "C", "share_of_atoms": 0.491}, {"formula": "CH4", "space_group": "I-43m", "share_of_atoms": 0.402, "formation_energy_eV_per_atom": -0.258, "structure_is_from": "the Materials Project"}, {"formula": "H2O", "space_group": "R-3", "share_of_atoms": 0.107, "formation_energy_eV_per_atom": -1.067, "structure_is_from": "the Materials Project"}], "energy_above_that_mixture_meV_per_atom": 201}, "structure": {"cell": {"a": 3.858, "b": 9.51, "c": 14.077, "alpha": 79.31, "beta": 87.06, "gamma": 86.11}, "sites": [["C", "2i", 0.0087, 0.1508, 0.485], ["C", "2i", 0.0331, 0.3022, 0.4683], ["C", "2i", 0.1523, 0.9216, 0.4288], ["C", "2i", 0.1645, 0.0726, 0.4137], ["C", "2i", 0.1985, 0.3733, 0.3871], ["C", "2i", 0.227, 0.4201, 0.8509], ["C", "2i", 0.2705, 0.867, 0.2628], ["C", "2i", 0.2965, 0.3715, 0.9476], ["C", "2i", 0.3092, 0.8373, 0.359], ["C", "2i", 0.3466, 0.1505, 0.3324], ["C", "2i", 0.3568, 0.831, 0.0949], ["C", "2i", 0.361, 0.296, 0.3191], ["C", "2i", 0.3629, 0.3427, 0.7819], ["C", "2i", 0.4258, 0.7841, 0.1926], ["C", "2i", 0.4227, 0.7969, 0.9226], ["C", "2i", 0.4953, 0.7538, 0.0253], ["H", "2i", 0.0806, 0.638, 0.4784], ["H", "2i", 0.0612, 0.5164, 0.829], ["H", "2i", 0.1037, 0.9592, 0.2322], ["H", "2i", 0.2137, 0.4888, 0.3758], ["H", "2i", 0.1908, 0.9272, 0.073], ["H", "2i", 0.1947, 0.4294, 1.0035], ["H", "2i", 0.3012, 0.3808, 0.7069], ["H", "2i", 0.4863, 0.0927, 0.2817], ["H", "2i", 0.4213, 0.266, 0.1252], ["H", "2i", 0.5095, 0.3521, 0.258], ["H", "2i", 0.4653, 0.7419, 0.39], ["O", "2i", 0.2109, 0.891, 0.8887]], "relaxed_in": "r²SCAN+rVV10", "before_relaxation": {"source": "a measured one from the Crystallography Open Database", "space_group": "P-1", "cell": {"a": 4.038, "b": 9.656, "c": 14.133, "alpha": 78.7, "beta": 86.79, "gamma": 84.5}, "sites": [["C", "2i", 0.0083, 0.1486, 0.4855], ["C", "2i", 0.0276, 0.2985, 0.4688], ["C", "2i", 0.1542, 0.9229, 0.4302], ["C", "2i", 0.166, 0.0713, 0.4158], ["C", "2i", 0.1922, 0.3678, 0.3897], ["C", "2i", 0.2342, 0.4184, 0.8467], ["C", "2i", 0.2558, 0.8617, 0.2666], ["C", "2i", 0.3032, 0.3709, 0.9429], ["C", "2i", 0.3156, 0.8392, 0.3603], ["C", "2i", 0.3436, 0.1485, 0.335], ["C", "2i", 0.344, 0.8262, 0.0985], ["C", "2i", 0.3556, 0.2906, 0.3224], ["C", "2i", 0.3734, 0.3433, 0.7783], ["C", "2i", 0.4128, 0.7801, 0.1958], ["C", "2i", 0.4148, 0.7962, 0.9263], ["C", "2i", 0.4869, 0.751, 0.0296], ["H", "2i", 0.077, 0.6489, 0.4858], ["H", "2i", 0.0916, 0.5023, 0.8277], ["H", "2i", 0.0962, 0.9378, 0.2432], ["H", "2i", 0.1976, 0.4678, 0.3795], ["H", "2i", 0.199, 0.9092, 0.0791], ["H", "2i", 0.2067, 0.4218, 0.9902], ["H", "2i", 0.3232, 0.376, 0.7123], ["H", "2i", 0.4558, 0.0988, 0.2891], ["H", "2i", 0.4583, 0.2527, 0.1176], ["H", "2i", 0.4747, 0.339, 0.268], ["H", "2i", 0.4749, 0.7633, 0.3843], ["O", "2i", 0.2123, 0.8883, 0.8927]]}}, "measured": ["Measured at 180 K: a = 4.038 Å, b = 9.656 Å, c = 14.133 Å, α = 78.70°, β = 86.79° and γ = 84.50° (Niu et al., Nanoscale, 2015; COD 1518905). The relaxed volume is 5.9% smaller. In the measured cell, the relaxed fractional coordinates put every atom but H within 0.09 Å of its measured place, and every H within 0.24 Å. A measured place of H is often rough, above all where it was found with X-rays, which hardly see H and put it too near the atom that it is bonded to."], "notes_on_the_results": {"notes": ["DFT reaches this structure both by itself and after a learned potential has taken the relaxation's first steps. No distortion of lower symmetry was looked for, except any that an order of spins or orbitals brings, so the crystal may be unstable against one.", "Its volume ends 6% smaller than in the measured structure from which it began. The calculation leaves out thermal and zero-point expansion.", "The strongest bonds, judged by their lengths, form separate C₃₂H₂₂O₂ groups, and the shortest contact between those is H–H at 1.94 Å. Between atoms other than H it is C–O at 3.22 Å.", "No moments survive from a start with parallel spins.", "The band gap is indirect, from the zone-boundary point k = (0, 0, 0.5) to the zone-boundary point k = (0, 0.5, 0.5). The least direct gap lies at the zone-boundary point k = (0, 0.5, 0.5). Here k is in the reciprocal axes of the conventional cell.", "In our tests on crystals of molecules, so narrow a gap in r²SCAN+rVV10 was typically 25 to 40% narrower than HSE06's, which may itself be too narrow."]}, "run_times": {"relaxation_and_ground_state": ["The learned potential PET-MAD, first guess at the structure, which DFT may not use (56 atoms): 45 s on 4 vCPUs (AMD EPYC).", "r²SCAN+rVV10 single point, 2 runs (56 atoms, 20 k-points, spin-polarised): 16 to 38 s each on 16 vCPUs.", "r²SCAN+rVV10 relaxation, 5 runs (56 atoms): from 11 s (12 k-points, 6 steps) to 47 s (12 k-points, 10 steps) on 16 vCPUs (Intel Xeon), summing to 2.4 min.", "r²SCAN+rVV10 single point with band energies, 2 runs (56 atoms, 20 k-points): 22 s (bands at 45 k-points) and 38 s (bands at 112 k-points) on 16 vCPUs (Intel Xeon).", "Together these used 72 vCPU-minutes."]}}